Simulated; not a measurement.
{"formula": "AuGaS2", "space_group": "Cc", "property": "point defect", "of": {"defect": "interstitial Ga"}, "method": {"name": "HSE06 supercell at one k-point, with the atoms held where r²SCAN left them after a search in PBEsol, and corrected for its size", "program": "VASP 6.6.1, with our DFT code for the band gap and the permittivities, and pydefect 0.10.1 for the correction"}, "notes": ["Charges from +3 to −1 were calculated, in a supercell of 48 atoms whose images lie 10.6 Å apart. There, at one mean-value k-point, away from Γ, VASP relaxed twelve defect structures with PBEsol, and then, with r²SCAN, the best at each charge that the defect held. A relaxation stops, often at its first step in the second functional, once it is predicted to gain under 4 meV more in the first or 8 meV in the second, and that gain is counted. One that runs out of steps may have up to 50 meV left. The size correction (after Kumagai and Oba) uses a static permittivity of 8.5 to 10.8 by axis.", "Each charge's spin was chosen at a k-point that splits degenerate levels, and in PBEsol unless another came close there, so a higher one may be the true one. Only its likeliest places were calculated, so a lower one may have been missed. Only the nearest neighbours are listed, so longer bonds may be left out.", "The remaining notes are on the crystal's structure and ground state.", "The gap in r²SCAN is typically 20 to 30% too narrow, by our tests.", "With spin–orbit coupling a gap in r²SCAN is usually too narrow, so it needn't be nearer the real one than the gap without."], "caution": "Some of these results are doubtful; see the notes after them.", "values": {"host_band_gap_eV": 2.15, "stable_charges": [2, 1, -1], "transition_levels": [{"charges": "+2/+1", "above_valence_band_eV": 0.03, "below_conduction_band_eV": 2.11}, {"charges": "+1/-1", "above_valence_band_eV": 1.56, "below_conduction_band_eV": 0.59}]}, "structure": {"cell": {"a": 8.648, "b": 8.611, "c": 6.265, "beta": 131.18}, "sites": [["Au", "4a", 0, 0.0125, 0], ["Ga", "4a", 0.0865, 0.3797, 0.4597], ["S", "4a", 0.1691, 0.38, 0.1793], ["S", "4a", 0.2568, 0.1706, 0.7707]], "relaxed_in": "r²SCAN", "starting_structure": "a calculated one from the Alexandria database"}, "ground_state": {"method": "r²SCAN", "program": "our DFT code", "energy_above_hull_meV_per_atom": 34, "magnetic_order": "none"}, "notes_on_the_results": {"notes": ["VASP then ran HSE06 on five of the defect's structures and on the perfect cell, with the atoms held. Those are the states that were stable in r²SCAN or might become so, and the hybrid hasn't tested any other charge. The valence-band top is the perfect cell's highest level, moved by r²SCAN's step from its k-point to the true top, and the gap of 2.1 eV is HSE06's by our DFT code. These values leave out spin–orbit coupling, which narrows the ground state's gap by 0.15 eV.", "As the Fermi level rises through the gap, the defect's charge goes from +2 to +1, then −1. (+2/+1) lies 0.03 eV above the valence-band top and 2.11 eV below the conduction-band bottom. (+1/−1) lies 1.56 eV above the valence-band top and 0.59 eV below the conduction-band bottom. It takes more than one electron at once (negative U), and there the charge 0 lies 0.47 eV higher.", "Counting from the valence-band top, the study from r²SCAN's energies, in the same gap, has (+2/+1) at 0.06 eV; (+1/−1) at 1.47 eV.", "At a charge of +2, with one unpaired electron and 50% of the atoms' spin on one Ga and one Au, it has 3 S at 2.38 to 2.68 Å and 1 Au at 2.49 Å. At a charge of +1, it has 3 S at 2.50 to 2.77 Å and 1 Au at 2.55 Å. At a charge of −1, it has 1 S at 2.33 Å, 1 Au at 2.36 Å and 1 Ga at 2.46 Å, and one Au atom has moved 0.9 Å away from it.", "That near the valence-band top, and at so high a charge, (+2/+1) may not lie in the gap at all, given the error of the correction for the cell's size.", "The remaining notes are on the crystal's structure and ground state.", "Learned potentials relaxed some other structures of this formula and put them higher, and DFT didn't calculate them, so one may still be lower."], "on_the_method": {"known_error": "This sort of defect wasn't checked systematically, but donors' levels deeper than 0.1 eV were 0.3 eV from measured ones on average, and anion vacancies' 0.5 eV."}}, "run_times": {"this_property": ["Our DFT code, r²SCAN single point (8 atoms, 60 k-points): 22 s on 4 vCPUs (Intel Xeon).", "Our DFT code, HSE06 single point with band energies (8 atoms, 60 k-points, bands at 4 k-points): 75 s on 16 vCPUs (Intel Xeon).", "Our DFT code, r²SCAN single point with band energies (8 atoms, 5×5×5 k-mesh, bands at 4 k-points): 6 s on 4 vCPUs (AMD EPYC).", "Our DFT code, r²SCAN DFPT Γ-point phonons, permittivity and Born charges with their ground state (8 atoms, 100 k-points, further k-points of its own for the field's response): 90 s on 16 vCPUs (Intel Xeon).", "pydefect, finite-size charge corrections, 18 runs: 2 to 3 s each on 4 vCPUs, summing to 38 s.", "Its runs, timed or not, include those on the perfect crystal, and the semilocal search for the defect's structures."]}}